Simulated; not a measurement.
{"series": "Cr on W's site in different crystals", "what_changes": "the host, in order of its band gap", "about": "These values are gathered from the members' own records, and the series may have further members that aren't given here. A pair of members is compared in the methods that have both. The methods disagree on it if two put it in opposite orders, each by more than any stated margin, and it's otherwise too close to tell if one is within that margin. Signs are counted likewise. A percentage is null where the mean size is within the margin. Agreement between methods doesn't show that they're right.", "quantities": [{"quantity": "the acceptor level, at which it turns negative, in eV above the valence-band top", "methods_and_checks": ["Each member is one guest atom in a supercell at one k-point, corrected for the cell's size, and usually by a larger cell in r²SCAN, which in narrow gaps has four. With VASP its structures were searched for in PBEsol and relaxed in r²SCAN, with rVV10 where that is named. The hybrids HSE06 and DD-RSH-CAM, in our DFT code, start mainly from those and from each other's, and r²SCAN's levels are set against HSE06's band edges, so the three aren't independent. Spin–orbit coupling is left out. Where an element has several sites, members may be on different ones. A value that isn't settled is left out, and the members' own records have further doubts. On 104 measured levels r²SCAN was 14% of the gap off on average, which passed our mark. It missed on 3d metals on a site and in Ge. On 105 measured levels HSE06 was 13% of the gap off on average, which passed our mark. It missed on 3d metals on a site, on interstitials and in Ge. On 98 measured levels DD-RSH-CAM was 16% of the gap off on average, which passed our mark. It missed on 3d metals on a site, on interstitials, in Ge, on single acceptors, on interstitial hydrogen and on 3d metals. The tests of the method as it's run here weren't blind: the calculation, and our rules for which values count, were refined after results on those cases had been seen, though nothing was fitted to them. In earlier blind tests against measurement, all three passed our mark on hydrogen and missed it on single donors, and r²SCAN passed it on 3d metals and missed it on single acceptors. A level in the gap is never negative, so the tally of signs says nothing here."], "members": [{"member": "WSe2 (P6_3/mmc)", "r²SCAN+rVV10": 0.99, "HSE06": 0.9, "DD-RSH-CAM": 0.83}, {"member": "WS2 (P6_3/mmc)", "r²SCAN+rVV10": 1.1, "HSE06": 0.81, "DD-RSH-CAM": 0.75}], "agreement": {"margin": 0.05, "all methods": {"on_each_member's_sign": {"agree": 2, "disagree": 0}, "on_each_pair's_order": {"agree": 0, "disagree": 1}}, "HSE06 against r²SCAN+rVV10": {"on_each_member's_sign": {"agree": 2, "disagree": 0}, "on_each_pair's_order": {"agree": 0, "disagree": 1}, "mean_difference": -0.19, "mean_absolute_difference_as_percent_of_the_mean_size": 18.2, "mean_absolute_difference_in_changes_between_members_as_percent_of_their_mean_size": 181.8}, "DD-RSH-CAM against r²SCAN+rVV10": {"on_each_member's_sign": {"agree": 2, "disagree": 0}, "on_each_pair's_order": {"agree": 0, "disagree": 1}, "mean_difference": -0.255, "mean_absolute_difference_as_percent_of_the_mean_size": 24.4, "mean_absolute_difference_in_changes_between_members_as_percent_of_their_mean_size": 172.7}}}, {"quantity": "formation energy from the elements at 0 K, with the Fermi level in mid-gap, in eV", "methods_and_checks": ["The guest comes from its element at 0 K, and any atom that it replaces returns to its own, so no compound limits their chemical potentials. The Fermi level is in the middle of HSE06's gap, and each method has its own lowest charge there. The elements have r²SCAN's structures and magnetic orders in each method, but for weak moments and moves worth under 0.05 eV, and any change that r²SCAN found in a larger supercell is added in each. Unless it's noted otherwise, the r²SCAN and rev-vdW-DF2 values are VASP's, shifted by our DFT code's difference from it on single points in r²SCAN. The HSE06 value comes from the same code and supercells as its levels, with no dispersion forces. The rev-vdW-DF2 value comes from single points in VASP on r²SCAN's structures and spins, at each charge within 0.5 eV of the lowest in r²SCAN. HSE06's and rev-vdW-DF2's formation energies haven't been checked against measurements."], "members": [{"member": "WSe2 (P6_3/mmc)", "note": "HSE06's value rests on elemental Cr and W, and a hybrid is poorly suited to a magnetic metal.", "r²SCAN+rVV10": 0.69, "HSE06": 1.09, "rev-vdW-DF2": 0.24}, {"member": "WS2 (P6_3/mmc)", "note": "HSE06's value rests on elemental Cr and W, and a hybrid is poorly suited to a magnetic metal.", "r²SCAN+rVV10": 0.9, "HSE06": 1.55, "rev-vdW-DF2": 0.47}], "agreement": {"margin": 0.1, "all methods": {"on_each_member's_sign": {"agree": 2, "disagree": 0}, "on_each_pair's_order": {"agree": 1, "disagree": 0}}, "HSE06 against r²SCAN+rVV10": {"on_each_member's_sign": {"agree": 2, "disagree": 0}, "on_each_pair's_order": {"agree": 1, "disagree": 0}, "mean_difference": 0.525, "mean_absolute_difference_as_percent_of_the_mean_size": 66.0, "mean_absolute_difference_in_changes_between_members_as_percent_of_their_mean_size": 119.0}, "rev-vdW-DF2 against r²SCAN+rVV10": {"on_each_member's_sign": {"agree": 2, "disagree": 0}, "on_each_pair's_order": {"agree": 1, "disagree": 0}, "mean_difference": -0.44, "mean_absolute_difference_as_percent_of_the_mean_size": 55.3, "mean_absolute_difference_in_changes_between_members_as_percent_of_their_mean_size": 9.5}}}]}